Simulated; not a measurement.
{"formula": "La4Si2O7Se3", "space_group": "I4_1/amd", "property": "point defect", "of": {"defect": "interstitial H"}, "method": {"name": "HSE06 supercell at one k-point, with the atoms held where r²SCAN left them after a search in PBEsol, and corrected for its size", "program": "VASP 6.6.1, with our DFT code for the band gap and the permittivities, and pydefect 0.10.1 for the correction", "known_error": "Hydrogen's levels were 0.09 eV from measured ones on average in eight semiconductors, though in wide gaps it came out deep where a shallow state is also seen."}, "notes": ["Charges from +1 to −1 were calculated, in a supercell of 64 atoms whose images lie 11.4 Å apart. There, at one mean-value k-point, away from Γ, VASP relaxed twelve defect structures with PBEsol, and then, with r²SCAN, the best at each charge that the defect held. A relaxation stops, often at its first step in the second functional, once it is predicted to gain under 4 meV more in the first or 8 meV in the second, and that gain is counted. One that runs out of steps may have up to 50 meV left. The size correction (after Kumagai and Oba) uses a static permittivity of 17.6 to 18.1 by axis.", "Only its likeliest places were calculated, so a lower one may have been missed. Only the nearest neighbours are listed, so longer bonds may be left out.", "The remaining notes are on the crystal's structure and ground state.", "The gap in r²SCAN is typically 20 to 30% too narrow, by our tests."], "caution": "Some of these results are doubtful; see the notes after them.", "structure": {"origin_choice": 2, "cell": {"a": 12.307, "c": 14.75}, "sites": [["La", "16g", 0.1719, 0.4219, 0.875], ["La", "16h", 0, 0.0094, 0.3343], ["Si", "16h", 0, 0.1266, 0.0944], ["O", "8e", 0, 0.25, 0.1376], ["O", "16h", 0, 0.0274, 0.1698], ["O", "32i", 0.1155, 0.1098, 0.0421], ["Se", "4a", 0, 0.75, 0.125], ["Se", "4b", 0, 0.25, 0.375], ["Se", "16f", 0.3529, 0, 0]], "relaxed_in": "r²SCAN", "starting_structure": "a calculated one from the Materials Project"}, "values": {"host_band_gap_eV": 3.33, "stable_charges": [1, -1], "transition_levels": [{"charges": "+1/-1", "above_valence_band_eV": 2.06, "below_conduction_band_eV": 1.27}]}, "ground_state": {"method": "r²SCAN", "program": "our DFT code", "energy_above_hull_meV_per_atom": 0, "magnetic_order": "none"}, "notes_on_the_results": {"notes": ["VASP then ran HSE06 on four of the defect's structures and on the perfect cell, with the atoms held. Those are the states that were stable in r²SCAN or might become so, and the hybrid hasn't tested any other charge. The valence-band top is the perfect cell's highest level, moved by r²SCAN's step from its k-point to the true top, and the gap of 3.3 eV is HSE06's by our DFT code.", "As the Fermi level rises through the gap, the defect's charge goes from +1 to −1. (+1/−1) lies 2.06 eV above the valence-band top and 1.27 eV below the conduction-band bottom. It takes more than one electron at once (negative U), and there the charge 0 lies 1.15 eV higher.", "Counting from the valence-band top, the study from r²SCAN's energies, in the same gap, has (+1/−1) at 1.96 eV.", "At a charge of +1, it has 1 Se at 1.48 Å. At a charge of −1, it has 1 Si at 2.06 Å, 5 O at 2.19 to 2.37 Å and 2 La at 2.24 Å.", "Much of the conduction-band bottom lies on La, whose 4f levels r²SCAN misplaces, so the defect's levels are less sure than usual.", "HSE06 often makes so wide a gap too narrow, by a few tenths of an eV or, in the widest, by over 2 eV, so levels may lie further from one edge or both than is given, and one just inside the true gap may be missed."]}, "run_times": {"this_property": ["Our DFT code, r²SCAN single point (64 atoms, 2×2×2 k-mesh): 23 s on 4 vCPUs (AMD EPYC).", "Our DFT code, HSE06 single point with band energies (64 atoms, 2×2×2 k-mesh, bands at 1 k-point): 14 min on 32 vCPUs (AMD EPYC).", "Our DFT code, r²SCAN single point with band energies (64 atoms, 16 k-points, bands at 4 k-points): 23 s on 16 vCPUs (AMD EPYC).", "Our DFT code, r²SCAN DFPT Γ-point phonons, permittivity and Born charges with their ground state (64 atoms, 16 k-points, further k-points of its own for the field's response): 5.2 min on 16 vCPUs (AMD EPYC).", "pydefect, finite-size charge corrections, 19 runs: 2 to 3 s each on 4 vCPUs, summing to 50 s.", "Its runs, timed or not, include those on the perfect crystal, and the semilocal search for the defect's structures."]}}